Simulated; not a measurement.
{"title": "Diffusion of Pt through HfN, by N vacancies", "series": ["Guests in HfN, on the N site", "Pt in conducting nitrides, on a non-metal's site"], "method": "Plane-wave PAW DFT in our DFT code, in a neutral periodic cell of the ideal crystal, of fixed size, at 0 K, with no zero-point energy or spin–orbit coupling. The learned potential PET-OMat-S 1.0 proposed starting structures, and gives none of the values. r²SCAN relaxed them with quicker settings: a 2×2×2 k-mesh, a smearing of 0.2 eV, coarser grids, larger cores for a host's late metals, and plane waves that fade out around 390 eV. r²SCAN's energies are single points at those structures, on a 6×6×6 mesh (interpolated from a coarser one) with that cutoff at 570 eV and a search for lower electronic and magnetic states, and are extrapolated from a smearing of 0.1 eV to none. PBEsol, RPBE and optB86b-vdW gave single points on the coarse mesh, with spin only where r²SCAN has moments and with those structures stretched to each one's own lattice, and take r²SCAN's correction for the mesh.", "search": "The potential found 5 forms and tried 47 paths between them. r²SCAN then made 5 relaxations, screened the saddles that could matter by single points, and made 4 climbing-image elastic bands, from bent starts. No saddle's vibrations were calculated. The search allows one vacancy, within 5.8 Å of the guest, and at most one host atom on a wrong site, so it leaves out clusters of vacancies. This is diffusion through the perfect lattice, while in a real film grain boundaries are often much faster.", "definitions": "The migration barrier is the highest saddle of the lowest path found on which the guest can travel without end, over the defect's lowest form. The pair has to travel as a whole, so the vacancy must also get round the guest, or leave it and come back. A binding energy is positive where the two attract. The activation energies are the highest saddle over the lone guest on its site, with and without the cost of making the vacancy, and hold at low temperature while few guests are paired. But where a vacancy costs less than the binding energy, most guests on these sites are paired in equilibrium, so the one with equilibrium vacancies counts from the pair, and equals the migration barrier. Clusters aren't allowed for. A guest that prefers another sort of site has to pay that difference too. A removed host atom goes to a reservoir at either of two limits. Each is where the host meets that pure element (hexagonal close-packed Hf; N₂ gas) or, if that comes first, where the other element's vacancies cost nothing. Each method has its own limits, which are named as in r²SCAN. These are outer bounds, which ignore antisites, the host's other compounds and any that the guest would form. A relaxation volume is by how much the defect would swell a free crystal, and directions are on the conventional cell's three axes.", "known_errors": "Against measurements, the main method's activation energies with equilibrium vacancies, taken at a pure element's chemical potential or midway between the two and not at these records' narrower limits, were 51% off on average (2.25 eV, and at worst 101% too high, for Mo in MoSi₂) for 10 cases in TiC, ZrC, NbC, NiAl, MoSi₂, TiSi₂, CoSi₂ and TiN, and 9 were too high. That misses our mark for the values. The other functionals erred alike. The cell's size and the search's limits explain a part. The rest, which wasn't tested, is probably that real samples are off stoichiometry, and diffuse by clusters of defects or along boundaries. So diffusion in a real film may be many decades faster. The barrier wasn't checked apart from the other terms. In tests, a final mesh 1.6 times as dense moved 9 barriers by 0.01 eV on average (0.4% of their size, and 0.03 eV at most), and 21 vacancies' formation energies by 0.03 eV on average (1.4% of their size, and 0.13 eV at most). Cells of twice the size moved 14 barriers by 0.09 eV on average (3.0% of their size, and 0.39 eV at most), and 12 vacancies' formation energies by 0.07 eV on average (2.3% of their size, and 0.29 eV at most). VASP in our DFT code's place moved 7 barriers by 0.01 eV on average (0.3% of their size, and 0.02 eV at most), and 4 vacancies' formation energies by 0.01 eV on average (0.3% of their size, and 0.02 eV at most). The search can miss a lower path or form. Of 53 routes that a test searched again, twice as hard and with other potentials, 4 ended with a saddle or a resting form over 0.1 eV lower, and 2 with one that much higher, by up to 23% of the barrier. Binding energies are less sure in proportion. The denser mesh moved 7 of them by 0.03 eV on average (9% of their size, and 0.06 eV at most), and the larger cells moved 10 by 0.04 eV (10%, and 0.14 eV at most).", "host": {"name": "HfN", "structure": "rock salt", "space_group": "Fm-3m (225)", "r²SCAN lattice constants, Å": [4.526, 4.526, 4.526], "r²SCAN bulk modulus, GPa": 282, "supercell": "128 sites, at least 12.8 Å from their images", "formation energy, eV per atom": {"r²SCAN": -1.88, "PBEsol": -1.88, "RPBE": -1.46, "optB86b-vdW": -1.88}, "r²SCAN mean Bader charges, e": {"Hf": 2.02, "N": -2.02}, "r²SCAN chemical potentials, in eV from the pure elements'": {"Hf-rich (where N vacancies cost nothing)": {"Hf": -0.43, "N": -3.33}, "N-rich (where Hf vacancies cost nothing)": {"Hf": -1.31, "N": -2.44}}}, "values": {"migration barrier, eV": {"r²SCAN": 3.32, "PBEsol": 3.44, "RPBE": 3.11, "optB86b-vdW": 3.37}, "vacancy's formation energy, eV": {"against pure N": {"r²SCAN": 3.33, "PBEsol": 3.4, "RPBE": 2.54, "optB86b-vdW": 3.44}, "Hf-rich (where N vacancies cost nothing)": {"r²SCAN": 0.0, "PBEsol": 0.0, "RPBE": 0.0, "optB86b-vdW": 0.0}, "N-rich (where Hf vacancies cost nothing)": {"r²SCAN": 0.88, "PBEsol": 1.9, "RPBE": 0.77, "optB86b-vdW": 1.66}}, "activation energy with equilibrium vacancies, eV": {"Hf-rich (where N vacancies cost nothing)": {"r²SCAN": 3.32, "PBEsol": 3.44, "RPBE": 3.11, "optB86b-vdW": 3.37}, "N-rich (where Hf vacancies cost nothing)": {"r²SCAN": 4.13, "PBEsol": 5.31, "RPBE": 3.82, "optB86b-vdW": 4.97}}, "binding energy of the lowest pair, eV": {"r²SCAN": 0.07, "PBEsol": 0.03, "RPBE": 0.05, "optB86b-vdW": 0.06}, "activation energy at a fixed concentration of vacancies, eV": {"r²SCAN": 3.25, "PBEsol": 3.42, "RPBE": 3.05, "optB86b-vdW": 3.32}, "r²SCAN binding energy of a pair 5.54 Å apart, partly with the quicker settings, eV": 0.02, "the path's highest hop that moves the guest": {"in which": "the guest moves 3.0 Å", "its top over the lowest pair, eV": {"r²SCAN": 3.32, "PBEsol": 3.24, "RPBE": 3.11, "optB86b-vdW": 3.27}}, "directions": "That barrier is for travel in all three dimensions.", "agreement": "r²SCAN, PBEsol, RPBE and optB86b-vdW put the migration barrier from 3.11 to 3.44 eV, a spread of 10% of r²SCAN's value."}, "rates": {"about": "Each is log₁₀ of a rate in s⁻¹, as ν exp(−E/kT) with that functional's energy. ν is 3 THz, the frequency in a sine-shaped well of the limiting hop's r²SCAN height, length and mass. That leaves out the entropy and the number of equivalent hops, which can add two or more decades, and an error of 0.1 eV is 0.75 decades at 400 °C.", "one pair's passages over the highest saddle": {"100 °C": {"r²SCAN": -32.3, "PBEsol": -34.0, "RPBE": -29.5, "optB86b-vdW": -33.0}, "400 °C": {"r²SCAN": -12.4, "PBEsol": -13.3, "RPBE": -10.8, "optB86b-vdW": -12.8}, "800 °C": {"r²SCAN": -3.1, "PBEsol": -3.7, "RPBE": -2.1, "optB86b-vdW": -3.4}}}, "the lowest form, in r²SCAN": {"form": "The guest is on a site of N, 0.05 Å from its centre. Empty site: N (4.5 Å from the guest).", "guest's nearest atoms' distances, Å": {"Hf": [2.47, 2.47, 2.47, 2.47, 2.49, 2.51]}, "guest's Bader charge, e": -1.93, "guest's Bader volume, Å³": 21.0, "guest's moment, μB": 0.0, "relaxation volume, Å³": 16.9, "atoms around the guest (x y z from it, Å)": "Hf -0.06 0.00 -2.47; Hf -0.06 -2.47 0.00; Hf -0.06 0.01 2.47; Hf -0.06 2.47 0.01; Hf 2.49 0.01 0.01; Hf -2.51 0.01 0.01; N 2.24 0.00 -2.31; N 2.24 -2.31 0.00; N 2.24 2.32 0.00; N 2.24 0.00 2.32; N -0.05 -2.29 -2.29; N -0.05 2.30 -2.29; N -0.05 -2.29 2.30; N -0.05 2.30 2.30; N -2.35 0.01 -2.30; N -2.35 -2.30 0.01; N -2.35 2.30 0.01; N -2.35 0.01 2.30"}, "the highest saddle, in r²SCAN": {"on a hop in which": "the guest moves 3.0 Å", "guest's nearest atoms' distances, Å": {"Hf": [2.28, 2.28, 2.59, 2.6], "N": [2.59, 2.59]}, "guest's Bader charge, e": -1.71, "guest's Bader volume, Å³": 22.2, "guest's moment, μB": 0.0, "relaxation volume, Å³": 20.8, "atoms around the guest (x y z from it, Å)": "Hf 0.61 1.54 -1.57; Hf 0.61 -1.57 1.54; Hf -2.00 1.16 1.16; N -1.93 1.21 -1.24; N -1.93 -1.24 1.21; Hf -1.98 -1.19 -1.19; Hf 2.61 1.10 1.10; Hf 2.61 -1.13 -1.13; N 2.74 1.18 -1.21; N 2.74 -1.21 1.18"}, "path": {"about": "Energies here are r²SCAN's with the quicker settings, over form A, which is the lowest with the final ones. These hops can be repeated without end, and each round advances the guest by 1.6 Å along [0 1 -1] on average.", "forms": {"A": {"energy, eV": 0.0, "form": "The guest is on a site of N, 0.05 Å from its centre. Empty site: N (4.5 Å from the guest)."}, "B": {"energy, eV": 0.05, "form": "The guest is on a site of N, 0.01 Å from its centre. Empty site: N (5.5 Å from the guest)."}, "C": {"energy, eV": 0.02, "form": "The guest is on a site of N, 0.1 Å from its centre. Empty site: N (3.1 Å from the guest)."}}, "hops": [{"from": "A", "to": "B", "in which": "an atom of N moves 3.27 Å", "top, eV": 3.11}, {"from": "B", "to": "C", "in which": "an atom of N moves 3.24 Å", "top, eV": 3.3}, {"from": "C", "to": "C", "in which": "the guest moves 3.0 Å", "top, eV": 3.3}, {"from": "C", "to": "B", "in which": "an atom of N moves 3.24 Å", "top, eV": 3.3}, {"from": "B", "to": "A", "in which": "an atom of N moves 3.27 Å", "top, eV": 3.11}]}, "run_times": ["r²SCAN relaxation of the perfect supercell, in our DFT code (128 atoms): 129 s on 16 vCPUs (AMD EPYC).", "r²SCAN single points at the full cutoff, on the fine mesh with a search for lower electronic states, and on the coarse mesh, in our DFT code, 7 runs (127 to 128 atoms): 53 to 64 s each on one H100.", "single points in PBEsol, RPBE, optB86b-vdW, in our DFT code, 4 runs (127 to 128 atoms): 234 to 2,464 s each on 8 vCPUs (AMD EPYC, Intel Xeon).", "relaxations of a reference crystal or molecule in each functional, in our DFT code, 8 runs (1 to 2 atoms): 7 to 40 s each on 8 vCPUs (AMD EPYC, Intel Xeon).", "a search for forms and paths with the learned potential PET-OMat-S 1.0, which only proposes structures (127 atoms): 580 s on 8 vCPUs (Intel Xeon).", "a stretch of the search for the lowest path, which is many r²SCAN relaxations and elastic bands, in our DFT code (127 atoms): 2,453 s on 16 vCPUs (AMD EPYC).", "r²SCAN single points at the full cutoff, on the fine mesh with a search for lower electronic states, and on the coarse mesh, in our DFT code (127 atoms): 2,537 s on 32 vCPUs (Intel Xeon).", "a search for single sites' forms with the learned potential PET-OMat-S 1.0, which only proposes structures, 2 runs (127 to 128 atoms): 127 to 258 s each on 4 vCPUs (Intel Xeon).", "r²SCAN relaxations of one site, in our DFT code, 2 runs (127 to 128 atoms): 124 to 183 s each on 8 vCPUs (AMD EPYC)."]}